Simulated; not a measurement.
{"formula": "Ag4Hg3Sn2Se9", "space_group": "P1", "property": "spontaneous polarisation and its reversal", "method": {"name": "r²SCAN+rVV10, by the Berry phase along a path from a relaxed non-polar structure, at 0 K", "program": "The DFT code, with our own scripts for that structure, the path, the branch and the barrier", "known_error": "The error of these figures isn't known, since our tests against measurement counted no such run."}, "notes": ["Of four far references that were found, DFT was given only the one that a learned potential, PET-OMat, chose after relaxing each itself. No value here is the potential's.", "References were sought only in the crystal's primitive cell. An antipolar order that needs a larger cell wasn't tried, and could lie far lower, even below the crystal.", "The search can miss a real ferroelectric, as in our tests it did NaNO₂, which reverses by turning its groups.", "Where a cation has a lone pair, as Pb, Bi and Sn can, r²SCAN can greatly overstate the polar distortion, as it did in PbTiO₃ and Sn₂P₂S₆.", "Spin–orbit coupling, which the path leaves out, may narrow the gap along it, and if it closes the gap the polarisation doesn't hold.", "The remaining notes are on the crystal's structure and ground state.", "r²SCAN+rVV10 puts Cu's and Ag's filled d levels too high, so such a compound's gap is typically 0.6 to 1.1 eV too narrow, and can close."], "caution": "Some of these results are doubtful; see the notes after them.", "values": {"spontaneous_polarisation_μC_per_cm2": null, "switching_barrier_upper_bound_meV_per_atom": null, "polar_well_depth_upper_bound_meV_per_atom": null, "ideal_switching_field_upper_bound_MV_per_cm": null}, "structure": {"cell": {"a": 7.378, "b": 7.234, "c": 10.409, "alpha": 93.43, "beta": 89.21, "gamma": 119.06}, "sites": [["Ag", "1a", 0, 0, 0], ["Ag", "1a", 0.0659, 0.6698, 0.2767], ["Ag", "1a", 0.0318, 0.348, 0.6717], ["Ag", "1a", 0.3008, 0.6136, -0.1065], ["Hg", "1a", 0.3139, 0.4265, 0.3386], ["Hg", "1a", 0.8131, 0.8084, 0.5416], ["Hg", "1a", 0.6887, 0.0466, 0.2542], ["Sn", "1a", 0.3714, 1.0151, 0.6146], ["Sn", "1a", 0.6569, 0.3387, -0.0367], ["Se", "1a", -0.0422, 0.3379, 0.4113], ["Se", "1a", 0.0542, 0.0065, 0.729], ["Se", "1a", 0.4078, 0.6944, 0.658], ["Se", "1a", 0.3436, 1.0438, 0.3731], ["Se", "1a", 0.3401, 0.3562, 0.0456], ["Se", "1a", 0.6812, 0.366, 0.7123], ["Se", "1a", 0.6359, -0.0166, 0.0061], ["Se", "1a", 0.6955, 0.6849, 0.3146], ["Se", "1a", 1.0104, 0.649, 0.0267]], "relaxed_in": "r²SCAN+rVV10", "starting_structure": "a calculated one from the Materials Project"}, "ground_state": {"method": "r²SCAN+rVV10", "program": "dft", "energy_above_hull_meV_per_atom": 28, "magnetic_order": "none"}, "notes_on_the_results": {"notes": ["This run failed a check, so its figures are only in these notes, as calculated, and aren't given as values. The route that was found is so long and so high that it says little of the crystal's own polarisation.", "The polarisation came out as 41.7 μC/cm², along [1 0.98 −0.45]. The polarisation is the change from the reference, a non-polar structure halfway to the reversed crystal, on the one branch that the Berry phase follows over 11 points of a path from there to the crystal, which are interpolated and not relaxed. It is the charge that this route carries, and one that moves other atoms, or turns whole molecules, can give another size or the opposite sign.", "Relaxed with its symmetry held, the reference has space group P-1, and came out 92.6 meV per atom above the crystal.", "With its own axes and origin, it has a = 7.059 Å, b = 7.403 Å, c = 10.819 Å, alpha = 79.01°, beta = 74.75° and gamma = 63.17°, with Ag at 1a (0, 0, 0), Ag at 1g (0, 0.5, 0.5), Ag at 2i (0.2473, 0.1384, 0.1409), Hg at 1b (0, 0, 0.5), Hg at 2i (0.3583, 0.2221, 0.6165), Sn at 2i (0.385, 0.518, 0.8685), Se at 1h (0.5, 0.5, 0.5), Se at 2i (0.1401, 0.8619, 0.7811), Se at 2i (0.237, 0.5216, 0.1214), Se at 2i (0.2483, 0.1663, 0.4117) and Se at 2i (0.3662, 0.1825, 0.8591).", "From the reference to the crystal, the crystal's sites move along the polarisation by Ag1 +1.63, Ag2 +1.70, Ag3 +0.78, Ag4 −0.01, Hg1 −0.23, Hg2 −0.92, Hg3 −0.63, Sn1 +1.44, Sn2 +1.52, Se1 +0.54, Se2 +0.87, Se3 +0.24, Se4 +0.03, Se5 +0.15, Se6 +0.75, Se7 −1.04, Se8 −0.68 and Se9 −0.86 Å, measured from the mean of the Se atoms. The largest shift in any direction is 1.89 Å, of Ag.", "Barrier to reversal: at most 286 meV per atom, at 40% of the way from the crystal to the reference. The points between the two are interpolated and not relaxed, so the hump may be far smaller or absent on a better path, and another route could be easier. Without the hump, the barrier would be the reference's own height.", "Ideal switching field: at most 158 MV/cm, from the path's steepest slope of the energy against the polarisation, with the whole crystal turning over at once. Real crystals switch at far lower fields, by moving the walls between domains, if they don't break down first.", "The path has a gap at every point that was calculated, and the reference's is 0.62 eV.", "The search found only far references, which take a large shear, or a shift of over 1.2 Å for some atom or 0.56 Å as a root mean square. A real crystal may well not switch by so long a route.", "The remaining notes are on the crystal's structure and ground state.", "The crystal's relaxation moved far from the starting structure."]}, "run_times": {"this_property": ["The learned potential PET-OMat, screening of polarisation-switching paths (18 atoms, 4 paths): 26 s on 4 vCPUs (Intel Xeon).", "r²SCAN+rVV10 relaxation, 2 runs (18 atoms, 48 k-points): 22 s (2 steps) and 50 s (15 steps) on 16 vCPUs.", "r²SCAN+rVV10 single point (18 atoms, 90 k-points): 43 s on 16 vCPUs (AMD EPYC).", "r²SCAN+rVV10 single point with band energies, 3 runs (18 atoms, 60 k-points): from 15 s (bands at 15 k-points) to 76 s (bands at 38 k-points) on 16 vCPUs, summing to 2.5 min.", "r²SCAN+rVV10 single point with Berry-phase polarisation, 11 runs (18 atoms, 60 k-points): 18 to 68 s each on 16 vCPUs, summing to 6.7 min.", "Together these used 3.0 vCPU-hours."]}}